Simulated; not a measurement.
{"formula": "Sr2AgGeSi2", "space_group": "Fmmm", "property": "orbital make-up of the electronic states", "method": {"name": "r²SCAN, with Löwdin's projections of the states", "program": "our DFT code", "known_error": "In our tests on 61 crystals, our DFT code and VASP agreed within 0.05 eV on a centre and 1 point on a share nine times in ten, but another choice of orbitals often changes a share by 10 to 60% of itself, and typically moves a centre by 0.1 eV, or by 0.3 for an early metal's d and 0.7 for a metal's p."}, "notes": ["Our DFT code projects the states on free atoms' orbitals, made orthogonal by Löwdin's method, and our own script averages over energy, so counts and shares are approximate.", "A shell's centre is the mean energy of the middle 80% of its filled states, over all its element's atoms, and its marks are the means around their 10% and 90% points. Its count includes its share of the bonds, so a formally empty shell has one too.", "Energies are from the Fermi level, and states are counted down to −12 eV, or −17 for Ge 4s, Ge 4p and Si 3p. A shell may have gaps between its marks, so its centre is a mean and needn't be a level. Weight in a distant band can pull a mark far out, and the centre too.", "Densities of states are of both spins, and are converged to about 5%, except beside narrow peaks and in dips. Those at the Fermi level are averaged over about 0.1 eV, so beside a steep edge they take in its tail.", "The rest of the states lies in shells that aren't named, such as most elements' outer s, or in no orbital, as between the atoms. Most metals' empty p shells aren't projected on, so their neighbours' counts and shares take in part of that weight.", "The empty d shell of Sr is projected on for the shares, and not for the counts.", "The d shell of Sr is wide enough to take in part of the neighbours' states, so its weight at the Fermi level can be too high."], "structure": {"cell": {"a": 8.536, "b": 9.283, "c": 14.747}, "sites": [["Sr", "8f", 0.25, 0.25, 0.25], ["Sr", "8h", 0, 0.2462, 0], ["Ag", "8i", 0, 0, 0.3377], ["Ge", "8i", 0, 0, 0.1623], ["Si", "16n", 0.246, 0, 0.0797]], "relaxed_in": "r²SCAN", "starting_structure": "a calculated one from the Open Quantum Materials Database"}, "values": {"filled_shells": {"Ag 4d": {"electrons_per_atom": 9.8, "centre_eV": -5.6, "lower_mark_eV": -6.3, "upper_mark_eV": -4.7}, "Ge 4s": {"electrons_per_atom": 1.5, "centre_eV": -8.98, "lower_mark_eV": -10.8, "upper_mark_eV": -3.9}, "Ge 4p": {"electrons_per_atom": 3.5, "centre_eV": -2.82, "lower_mark_eV": -6.7, "upper_mark_eV": -0.8}, "Si 3p": {"electrons_per_atom": 3.4, "centre_eV": -2.89, "lower_mark_eV": -7.1, "upper_mark_eV": -0.8}}, "states_at_the_fermi_level_per_eV_per_atom": 0.12, "mean_states_per_eV_per_atom_in_ranges_from_the_fermi_level": {"−1.5 to 0 eV": 0.33, "−0.3 to 0 eV": 0.13, "0 to 0.3 eV": 0.16, "0 to 1.5 eV": 0.33}, "shares_at_the_fermi_level_percent": {"Sr 4d": 40, "Si 3p": 35, "Ge 4p": 11, "Ag 4d": 2, "the rest": 12}, "states_at_the_fermi_level_per_eV_per_atom_of_its_element": {"Sr 4d": 0.15, "Ag 4d": 0.011, "Ge 4s": 0.002, "Ge 4p": 0.085, "Si 3p": 0.13}}, "ground_state": {"method": "r²SCAN", "program": "our DFT code", "energy_above_hull_meV_per_atom": 1, "magnetic_order": "none"}, "notes_on_the_results": {"notes": ["Within 1.5 eV of the Fermi level the density of states, per eV and atom and averaged over about 0.1 eV, is highest (0.64) at −0.95 eV. It stays above half of that from −1.18 to −0.48 eV. Within 1.5 eV of the Fermi level it is lowest (0.12) at −0.05 eV."]}, "run_times": {"this_property": ["Our DFT code, r²SCAN single point with density of states, 2 runs (12 atoms, 6×6×6 k-mesh, 12×12×12 k-mesh for the density of states): 37 to 40 s each on 16 vCPUs (AMD EPYC).", "Of these, the runs added for the analysis of the shells (methods run: r²SCAN) used 11 vCPU-minutes.", "Of these, the runs added for the analysis of the Fermi level (methods run: r²SCAN) used 9.9 vCPU-minutes.", "A calculation may also rest on runs that weren't added for it."]}}